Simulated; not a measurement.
{"formula": "BaC2", "space_group": "I4/mmm", "property": "band gap under pressure", "method": {"name": "r²SCAN, from cells of slightly less and more volume with the shape and atoms relaxed, at 0 K", "program": "dft", "known_error": "In our tests of r²SCAN on nine mostly stiff crystals without moments, the gap's dE/d ln V was on average 1.0 eV from the measured one and its dE/dP 7 meV per GPa, though a soft crystal's error per GPa can be many times that."}, "notes": ["The remaining notes are on the crystal's structure and ground state.", "A real form can lie above another if it is made at high pressure or temperature. DFT can also misrank two forms, as r²SCAN puts rutile above anatase, and hcp Co above bcc.", "The gap in r²SCAN is typically 20 to 30% too narrow, by our tests."], "caution": "Some of these results are doubtful; see the notes after them.", "structure": {"cell": {"a": 4.378, "c": 7.243}, "sites": [["Ba", "2a", 0, 0, 0], ["C", "4e", 0, 0, 0.4134]], "relaxed_in": "r²SCAN", "starting_structure": "a calculated one from the Materials Project"}, "values": {"gap_slope_with_pressure_meV_per_GPa": -70.3, "gap_slope_with_log_volume_eV": 3.03, "least_direct_gap_slope_with_log_volume_eV": 1.8, "hydrostatic_bulk_modulus_GPa": 43.2}, "ground_state": {"method": "r²SCAN", "program": "dft", "energy_above_hull_meV_per_atom": 51, "band_gap_eV": 1.94, "magnetic_order": "none"}, "notes_on_the_results": {"notes": ["With 2% less and more volume (steps of 0.02 in ln V), and the shape and atoms relaxed, the pressure changes by +0.90 and −0.82 GPa, which is a bulk modulus of 43.2 GPa. Each 1% of volume changes a by 0.38% and c by 0.23%.", "The r²SCAN gap changes by −62 meV when squeezed and by +59 meV when stretched, so dE/d ln V is 3.03 eV and dE/dP is −70.3 meV per GPa.", "The least direct gap changes by −37 meV when squeezed and by +35 meV when stretched, so its dE/d ln V is 1.80 eV and its dE/dP is −41.7 meV per GPa.", "In this method a strain lowers the structure's energy, so it is mechanically unstable, and these results are for it with its symmetry kept.", "The remaining notes are on the crystal's structure and ground state.", "Another structure of this formula, one from the Materials Project in space group C2/c, lies 6 meV per atom below the crystal."]}, "run_times": {"this_property": ["r²SCAN relaxation in a fixed cell, 5 runs (3 atoms, 600 k-points): from 8 s (2 steps) to 13 s (3 steps) on 4 vCPUs (AMD EPYC), summing to 51 s.", "r²SCAN single point with band energies, 3 runs (3 atoms, bands at 50 k-points): from 6 s (128 k-points) to 8 s (5×5×5 k-mesh) on 4 vCPUs (AMD EPYC), summing to 21 s.", "Together these used 4.8 vCPU-minutes."]}}